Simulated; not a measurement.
{"material": "amorphous Si₂₀Ge₇Se₇₃", "family": "selector and phase-change alloys", "design": {"base": "Se", "second": "Ge", "second_percent": 7, "third": "Si", "third_percent": 20, "fourth": null, "fourth_percent": 0}, "nominal_atomic_percent": {"Ge": 7.0, "Se": 73.0, "Si": 20.0}, "method": "A learned potential (a NEP) cooled 6 melts of about 100 atoms (starting temperature 1200 K) at 0.7 K/ps, under 0.3 GPa, and another, PET-MAD, annealed them. r²SCAN+rVV10 then relaxed each glass's atoms and volume at 0 K. The melts were cooled under a load, which was chosen to bring six trial glasses near their measured densities. So fast a quench leaves more disorder than a real glass has, and the composition may really crystallise or unmix. VASP then calculated the cells in r²SCAN+rVV10 at one k-point, without spin. A cell counts as relaxed if no force is over 0.15 eV/Å. A learned potential proposes how the ions follow a strain or a field, and directions in which it slides are pinned. That can leave one cell's modulus a fifth too high. The moduli are Voigt's averages, an upper bound. Neighbours are counted within 0.4 Å of the sum of their covalent radii but not across four-membered rings, and their means are over the atoms. The mean bond length averages each kind of bond's median. The formation energy is from the elements' crystals and molecules, whose runs had their own cutoff and k-meshes, with no correction. The electrons' responses are plain r²SCAN's. The spectrum is of independent electrons on a finer mesh, with the empty bands raised by HSE06's shift. Tauc's line is fitted where α is 100,000 to 400,000 per cm. The index is at 1550 nm, from that spectrum alone. The index leaves out the defects' absorption, below the Tauc gap or under 0.25 eV in r²SCAN. A nearly gapless cell's index can be a fifth from the others'.", "check_against_measurements": {"summary": "Against measurements on chalcogenide films and glasses, this method's mean error, and its root-mean-square error in a change, were: density 3% low and 4% (32 cases, and 1 with no value); Young's modulus 14% low and 20% (32 cases); index 7% high and 11% (18 cases); dielectric constant κ 4% high and 24% (8 cases, and 2 with no value); Tauc gap 22% low and 29% (27 cases). Over amorphous materials of all sorts, they were 1% high and 2% for 50 bond lengths, and 1% high and 13% for 53 coordination numbers. Between like materials the Tauc gap did no better than predicting no change. There were too few cases to judge dielectric constant κ. No formation energy or thermal conductivity was compared.", "properties": {"density": {"bar": "met", "least_change_taken_as_resolved": "10%"}, "Young's modulus": {"bar": "missed, with an error in a change of 20%, against a bar of 13% and 44% for predicting no change", "least_change_taken_as_resolved": "22%"}, "refractive index": {"bar": "missed, with an error in a change of 11%, against a bar of 3.5% and 22% for predicting no change", "least_change_taken_as_resolved": "13%"}, "mean bond length": {"bar": "missed, with an error in a change of 2.7% among films, against a bar of 2% and 22% for predicting no change", "least_change_taken_as_resolved": "4%"}, "mean coordination number": {"bar": "missed, with an error in a change of 13% (15% among films), against a bar of 10% and 69% for predicting no change", "least_change_taken_as_resolved": "17%"}}, "failed": {"Tauc gap, between like materials": "an error in a change of 29%, against a bar of 9% and 24% for predicting no change"}}, "remarks": ["Tauc's line is fitted to the cells' mean r²SCAN spectrum of independent electrons, raised by that much, where α is 100,000 to 400,000 cm⁻¹."], "density_g_per_cm3": {"mean": 3.613, "standard_error": 0.042, "cells": 6}, "youngs_modulus_gpa": {"mean": 12.056, "standard_error": 0.773, "cells": 6}, "refractive_index": {"mean": 2.234, "standard_error": 0.026, "cells": 4}, "static_dielectric_constant": {"mean": 6.575, "standard_error": 0.384, "cells": 4}, "tauc_gap_ev": {"mean": 1.773, "standard_error": 0.048, "cells": 4}, "mean_coordination": {"mean": 2.543, "standard_error": 0.003, "cells": 6}, "mean_bond_length_angstrom": {"mean": 2.319, "standard_error": 0.001, "cells": 6}, "formation_energy_ev_per_atom": {"mean": -0.283, "standard_error": 0.003, "cells": 6}, "reuss_lower_bound_on_youngs_modulus_gpa": 8.829, "neighbours": {"Ge": {"Se": {"number": 4.0, "median_distance_angstrom": 2.383}}, "Se": {"Ge": {"number": 0.384, "median_distance_angstrom": 2.383}, "Se": {"number": 0.53, "median_distance_angstrom": 2.358}, "Si": {"number": 1.091, "median_distance_angstrom": 2.287}}, "Si": {"Se": {"number": 3.983, "median_distance_angstrom": 2.287}}}, "spectrum": {"note": "Near and below the gap it includes the defect states that so fast a quench leaves.", "photon_energy_ev": [0.8, 1.3, 1.8, 2.3, 2.8, 3.3, 3.8, 4.3, 4.8], "epsilon_2": [0.0, 0.058, 0.074, 0.36, 1.167, 2.682, 3.762, 4.031, 4.396]}, "notes_on_the_results": {"remarks": ["HSE06's highest filled and lowest empty levels at Γ, which may be a defect's, lie 2.12, 2.07, 2.27, 0.95 eV apart in the cells. It puts the six levels on each side of the gap 0.65 eV further apart, on average, than r²SCAN does.", "The cells' own indices are 2.219, 2.167, 2.274, 2.276, and those cells' mean density is 3.639 g/cm³."]}, "run_times": ["melt and quench on a learned NEP in LAMMPS, and an anneal on PET-MAD-S 1.6, 6 runs (100 atoms): 840 to 1,318 s each on 4 vCPUs (AMD EPYC).", "r²SCAN+rVV10 relaxation in VASP, 6 runs (100 atoms): 326 to 2,002 s each on 16 vCPUs (AMD EPYC, Intel Xeon).", "r²SCAN response to a field in VASP, 4 runs (100 atoms): 1,154 to 2,774 s each on 16 vCPUs (AMD EPYC, Intel Xeon).", "r²SCAN+rVV10 force constants in VASP, 4 runs (100 atoms): 660 to 699 s each on 16 vCPUs (AMD EPYC).", "r²SCAN+rVV10 elastic constants in VASP, 6 runs (100 atoms): 725 to 2,162 s each on 16 vCPUs (AMD EPYC, Intel Xeon).", "HSE06 levels in VASP, 4 runs (100 atoms): 122 to 228 s each on 16 vCPUs (AMD EPYC).", "r²SCAN optical spectrum in VASP, 4 runs (100 atoms): 433 to 1,096 s each on 16 vCPUs (AMD EPYC, Intel Xeon)."]}